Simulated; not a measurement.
{"formula": "HfGa", "space_group": "I4_1/amd", "property": "optical response and colour of a metal", "method": {"name": "r²SCAN", "program": "dft", "known_error": "In our tests on 21 metals, its reflectance near 633 nm missed the measured one by 4 percentage points in the median, but by 19 to 28 in copper, TiN and AuAl₂, and in an earlier test by 38 in VN."}, "notes": ["The spectrum is that of independent particles, without local fields or spin–orbit coupling. The free electrons' damping isn't calculated, but taken as 0.1 eV. The transitions between bands are smeared by 0.1 eV, and their lifetimes, which would smooth peaks and dips, are left out.", "A reflectance is a flat surface's at normal incidence, and the colour is that of its mirror reflection in daylight. They and ε are means over polarisations. The film is free-standing and has that mean ε, and the sunlight is AM1.5G. The sphere is far smaller than the wavelength, and a value for a range is a mean over photon energy.", "The lowest plasmon is taken as the first energy at which ε₁ rises through zero with an ε₂ under 2, or under 5 if that zero is sharp. The strongest peak of energy loss can lie far higher. Over 8 eV ε₁ often grazes zero, so the plasmon can be many eV wide, and another zero could have counted. Its energy hasn't been tested against measurement."], "values": {"unscreened_plasma_energy_of_free_electrons_eV": 3.56, "least_unscreened_plasma_energy_over_polarisations_eV": 2.5, "polarisation_of_plasmon_and_onset": "across c", "lowest_plasmon_eV": 15.62, "interband_onset_eV": null, "reflectance_percent": {"450 nm": 41, "550 nm": 41, "633 nm": 49, "650 nm": 49}, "permittivity_at_633_nm": {"ε1": -0.07, "ε2": 15}, "interband_ε2": {"0.5 eV": 44, "0.75 eV": 27, "1 eV": 29, "1.25 eV": 27, "1.5 eV": 26, "2 eV": 14, "3 eV": 12, "5 eV": 11}, "plasmonic_quality_−ε1/ε2_at_633_nm": 0.0, "colour_CIELAB": {"L*": 72, "a*": 6, "b*": 2, "C*": 6}, "sunlight_absorbed_by_an_opaque_piece_percent": 48, "daylight_through_a_10_nm_film_percent": 35, "width_of_hyperbolic_range_eV": 0.0, "absorption_of_a_small_sphere_in_water_um2_per_um3": {"400 to 700 nm": 17, "700 to 1350 nm": 5.3}, "mean_interband_ε2_from_800_to_2500_nm": 29}, "structure": {"origin_choice": 2, "cell": {"a": 3.821, "c": 20.182}, "sites": [["Hf", "8e", 0, 0.25, 0.0727], ["Ga", "8e", 0, 0.25, 0.21]], "relaxed_in": "r²SCAN", "starting_structure": "a calculated one from the Alexandria database"}, "ground_state": {"method": "r²SCAN", "program": "dft", "energy_above_hull_meV_per_atom": 0, "magnetic_order": "none"}, "notes_on_the_results": {"notes": ["The free electrons' plasma energy is 3.56 eV (4.0 across c and 2.5 along c). The plasmon is given for light polarised across c, where the crystal conducts best. That polarisation's ε₁ first rises through zero at 0.77 eV, but with an ε₂ of 25 that is too damped to count as a plasmon. The lowest zero that is sharp, or has little loss, is the plasmon at 15.62 eV.", "Up to 8 eV, the mean ε₂ of the transitions between bands has a local peak of 13 at 5.6 eV. For light polarised across c, the ε₂ of the transitions between bands is already over 1 at 0.3 eV, the lowest energy that is looked at, so no onset is given. A clear window, in which it stays under 1 just above the plasmon, is looked for only where the plasmon lies under 5 eV.", "Between 0.5 and 5 eV, a small sphere of it in water absorbs with its most prominent peak at 2.20 eV, where its cross-section for each volume is 18 μm² per μm³ and ε is −0.05 + 9.3i for the polarisation that absorbs most. By 5 eV that cross-section has risen further, to 36. The sphere's plasmon needs ε₁ near −3.5 and a small ε₂.", "From 5.66 eV to 6.12 eV, ε₁ is negative for one polarisation and positive for another, and that is the widest of several such stretches. But to count as hyperbolic it has to be larger in size than ε₂ in both, and no such range is 0.05 eV wide. Within that stretch it comes nearest at 6.00 eV, where ε is −1.6 + 13i across c and 1.9 + 14i along c."]}, "run_times": {"this_property": ["r²SCAN single point with independent-particle optics (8 atoms, 512 k-points, 144 bands, k·p interpolation between the k-points): 2.1 min on 4 vCPUs (Intel Xeon)."]}}